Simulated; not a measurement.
{"material": "amorphous SiO₂/largely crystalline HfO₂ with an oxide layer of 50% Mg and 50% Sc, at 10.9×10¹⁴ cations/cm²", "family": "thinner and thicker dipole layers between amorphous silica and largely crystalline hafnia", "design": {"dopant": "Sc", "codopant": "Mg", "share": 50, "cations": 12}, "added_cations_1e14_per_cm2": {"Mg": 5.44, "Sc": 5.44}, "method": "Learned potentials made this structure. NEP89 quenched the two films, and PET-MAD relaxed them, and then, with every mass set to 25 u, melted the middle of the stack at 5000 K, held it at 3200 K for 4.5 ps, cooled it to 1400 K in 9 ps and then to 100 K, and relaxed it. r²SCAN at 500 eV (PAW, Γ point, dipole correction) then relaxed it for up to 12 steps, towards 0.12 eV/Å. Atoms tagged 0 stayed where the potentials put them, and those tagged 2 moved as one body. The undoped stacks' and crystalline oxides' values were calculated beforehand in the DFT code, with the same PAW files. A threshold shift is the vacuum step of a blank, which is the same stack with a layer of HfO₂, less this stack's. The blank's layer has as many cations as this one. What HSE06 adds to the blank is taken from a blank with eight. No cell was tested for whether bonds still join the silica to the hafnia.", "check_against_measurements": "At this dose the method failed its check. With La, Al and Y, mean shifts from the blank were 0.37 V off, where predicting no shift gives 0.29, though the three came out in the measured order. From the stack with no layer, which wasn't the check's zero, they were 0.20 V off. The measured values were interpolated or scaled from other doses, and the other elements and quantities are unchecked at this one. Measured with Mg alone, in other stacks: −0.2 V (Ritzenthaler et al., ICICDT 2015) and −0.5 V (Sato et al., VLSI Symposium 2008), both at unknown doses. Measured with Sc alone, in other stacks: −0.05 V for a whole film of its oxide, with fixed charge taken out (Adachi et al., ECS Transactions 11(4), 157, 2007).", "limits": "There is no silicon channel, gate metal or fixed charge, and the layer was put at the interface by hand. The potentials have no explicit long-range electrostatics. PET-MAD's energies favour large dipoles more than r²SCAN's do, so it probably exaggerates differences between layers. The slab's free faces can set its gap. The melt's height is fixed by an assumed volume for each oxide, which the added thickness mostly repeats.", "note": "This is one small glass. Its step scatters from glass to glass by 0.6 to 1.2 V, depending on the layer, so only the mean of many is a prediction. A state's shares are as the DFT code divides it among the atoms, and another division would give other shares.", "zero_of_the_shifts": "The blank only adds HfO₂ to HfO₂, which should shift nothing, yet its vacuum step lies 0.41 ± 0.05 V from that of the stack with no layer, for an unknown cause. So the zero of these shifts is unsure by about that much, and those from the blank were mostly more negative than the measured ones.", "threshold_shift_of_all_cells_V": {"mean": -0.558, "standard_error": 0.078, "cells": 127, "mean_from_the_stack_with_no_layer": -0.146}, "r2SCAN": {"vacuum_step_hafnia_less_silica_eV": -1.204, "slab_gap_eV": 3.827, "highest_filled_state_shares": {"O": 0.94, "Si": 0.0, "Hf": 0.01, "Mg": 0.02, "Sc": 0.03}, "lowest_empty_state_shares": {"O": 0.38, "Si": 0.0, "Hf": 0.61, "Mg": 0.0, "Sc": 0.01}, "threshold_shift_V": -0.513, "largest_force_left_eV_per_angstrom": 0.095, "dopants": {"Mg": {"effective_coordination_number": 3.99, "oxygen_bond_angstrom": 1.995, "share_of_its_oxygens_on_Si": 0.52, "share_of_its_oxygens_on_Hf": 0.52}, "Sc": {"effective_coordination_number": 5.02, "oxygen_bond_angstrom": 2.081, "share_of_its_oxygens_on_Si": 0.41, "share_of_its_oxygens_on_Hf": 0.56}}, "Si_O_Si_bridges": 40, "oxygens_on_one_Si": 16, "O_O_bonds": 0}, "structure_from_the_learned_potentials": {"cell_angstrom": [10.5, 10.5, 29.0], "elements": "O O Si O O O O O O Si Si Si Si O O Si O Si O O O Si Si O O Si O O Si O O O O Si O Si Si O O Si O O O O O O O O Si O O O Si O O O O Si Si Si Si O Si Si O O O O O Si O O Hf O O Hf O Hf Hf O O O Hf Hf O O Hf O Hf O Hf O O O Hf O Hf O O O O O Hf O O O O O O O O O O O O O O O O Hf O O Hf Hf O O O Hf O O Hf Hf O O O Hf O O Hf Hf O Hf Hf Hf Mg O Mg Mg Mg Sc O O Mg O O O O Sc O O Sc O O O Sc O O Sc O Sc Mg", "tags": "110010010100100011101110111010101001111001101001011001010110000100111010212121212121211122222212111112212222111211112111111211222211222212212122111111111111111111111111111", "positions_angstrom": [[4.336, 8.433, 14.106], [4.335, 8.711, 9.765], [0.344, 5.976, 6.117], [9.718, 9.804, 5.306], [3.42, 4.686, 9.713], [4.152, 6.838, 7.804], [7.251, 0.693, 5.19], [0.911, 2.413, 10.501], [0.529, 8.757, 7.424], [4.744, 1.563, 11.754], [0.458, 9.596, 8.796], [3.5, 6.407, 6.377], [7.556, 5.85, 10.669], [6.832, 5.11, 6.667], [0.654, 3.058, 7.849], [5.507, 4.121, 6.535], [6.986, 10.378, 9.639], [9.303, 8.576, 11.208], [7.91, 5.589, 9.085], [6.113, 8.684, 7.81], [2.912, 2.188, 8.776], [4.045, 3.306, 9.18], [1.166, 2.852, 12.092], [4.323, 5.068, 5.92], [10.486, 8.503, 12.292], [0.308, 8.284, 13.9], [1.714, 4.173, 15.126], [5.189, 3.599, 8.043], [1.275, 2.059, 8.947], [5.562, 2.706, 5.663], [5.98, 5.792, 10.968], [8.28, 10.356, 7.393], [8.39, 2.36, 12.964], [6.818, 10.139, 8.076], [4.544, 0.043, 5.274], [3.176, 9.465, 10.607], [1.425, 3.473, 16.546], [6.3, 0.969, 11.888], [9.777, 9.002, 9.721], [5.759, 1.071, 5.827], [3.595, 9.379, 7.424], [8.342, 7.279, 11.104], [4.795, 2.778, 10.62], [9.48, 6.137, 7.047], [2.91, 8.524, 11.868], [8.721, 3.647, 7.397], [3.735, 7.748, 5.415], [1.813, 9.468, 9.75], [0.486, 8.895, 5.79], [1.828, 7.737, 14.062], [0.034, 4.02, 12.549], [1.92, 6.02, 6.595], [4.563, 8.34, 8.228], [0.882, 1.61, 13.09], [1.916, 9.595, 5.345], [8.223, 4.71, 11.63], [0.292, 7.362, 5.221], [6.948, 10.155, 11.206], [8.89, 3.884, 12.839], [8.717, 0.44, 5.922], [3.476, 9.358, 5.796], [0.119, 4.393, 5.638], [10.071, 3.192, 6.632], [3.177, 7.719, 13.21], [9.642, 1.796, 5.92], [0.574, 0.648, 8.42], [3.745, 0.41, 11.153], [10.045, 6.948, 14.353], [4.66, 2.071, 13.279], [8.234, 5.179, 7.534], [8.496, 9.954, 11.764], [5.866, 0.78, 7.423], [6.592, 5.762, 22.284], [8.254, 6.403, 18.787], [4.843, 6.876, 21.992], [1.177, 0.543, 16.028], [6.59, 4.389, 23.756], [4.555, 4.102, 19.723], [1.344, 3.098, 23.384], [4.493, 4.221, 15.308], [3.094, 4.389, 23.754], [6.775, 0.53, 20.153], [8.343, 8.349, 23.379], [4.46, 9.159, 16.214], [1.345, 9.604, 21.797], [1.618, 4.52, 17.811], [8.451, 4.636, 19.696], [9.945, 3.01, 19.805], [3.091, 5.762, 22.281], [3.092, 9.639, 23.756], [10.093, 0.516, 22.28], [10.092, 4.392, 23.756], [3.093, 1.948, 23.81], [6.593, 7.198, 23.808], [10.109, 6.96, 18.097], [1.344, 4.353, 21.8], [1.248, 3.951, 19.781], [10.294, 5.558, 20.027], [4.688, 10.399, 17.828], [4.372, 7.837, 18.896], [7.024, 5.427, 16.701], [8.341, 4.354, 21.801], [8.343, 3.098, 23.383], [6.647, 8.323, 19.644], [10.093, 1.95, 23.808], [3.092, 7.198, 23.806], [4.843, 1.627, 21.993], [10.093, 7.201, 23.807], [6.981, 2.781, 15.701], [2.956, 5.438, 20.086], [6.036, 10.103, 15.041], [8.341, 9.603, 21.796], [6.161, 8.885, 11.755], [10.009, 0.349, 20.177], [2.838, 10.177, 15.706], [3.074, 10.431, 20.026], [8.342, 6.878, 21.992], [4.795, 5.339, 18.13], [10.004, 8.316, 19.641], [6.299, 6.815, 18.278], [6.402, 8.257, 16.807], [5.062, 2.74, 18.394], [7.918, 9.658, 16.197], [6.592, 0.513, 22.283], [10.498, 2.626, 16.438], [8.351, 0.126, 17.949], [10.092, 9.642, 23.749], [1.344, 8.348, 23.38], [4.842, 9.6, 21.798], [1.344, 1.63, 21.993], [8.468, 1.453, 19.347], [1.107, 9.518, 19.551], [4.844, 4.351, 21.798], [6.593, 1.948, 23.809], [6.593, 9.639, 23.754], [4.843, 8.346, 23.382], [6.479, 5.202, 20.129], [8.342, 1.629, 21.992], [3.092, 0.513, 22.284], [6.335, 8.41, 13.661], [1.342, 6.878, 21.991], [5.035, 9.566, 19.623], [10.092, 5.764, 22.284], [4.844, 3.097, 23.382], [0.293, 5.192, 14.373], [3.697, 6.202, 13.003], [3.501, 1.474, 18.368], [4.657, 6.067, 14.897], [8.331, 9.131, 19.909], [6.806, 1.58, 14.224], [1.518, 7.771, 18.343], [3.83, 7.225, 16.343], [3.285, 3.248, 14.191], [0.991, 0.021, 17.85], [2.872, 2.812, 19.778], [6.444, 6.551, 14.196], [8.112, 8.525, 14.47], [8.674, 3.727, 16.359], [9.764, 5.431, 16.68], [8.449, 0.653, 14.96], [4.232, 4.934, 11.447], [8.827, 4.585, 14.334], [7.938, 3.213, 18.341], [0.199, 9.748, 14.63], [5.659, 3.853, 16.776], [2.446, 2.175, 16.676], [2.607, 3.568, 12.316], [8.244, 6.585, 15.355], [9.148, 8.111, 16.808], [3.084, 6.551, 18.095], [9.646, 0.723, 13.378]]}, "structure_after_r2SCAN": {"cell_angstrom": [10.5, 10.5, 29.0], "elements": "O O Si O O O O O O Si Si Si Si O O Si O Si O O O Si Si O O Si O O Si O O O O Si O Si Si O O Si O O O O O O O O Si O O O Si O O O O Si Si Si Si O Si Si O O O O O Si O O Hf O O Hf O Hf Hf O O O Hf Hf O O Hf O Hf O Hf O O O Hf O Hf O O O O O Hf O O O O O O O O O O O O O O O O Hf O O Hf Hf O O O Hf O O Hf Hf O O O Hf O O Hf Hf O Hf Hf Hf Mg O Mg Mg Mg Sc O O Mg O O O O Sc O O Sc O O O Sc O O Sc O Sc Mg", "tags": "110010010100100011101110111010101001111001101001011001010110000100111010212121212121211122222212111112212222111211112111111211222211222212212122111111111111111111111111111", "positions_angstrom": [[4.262, 8.298, 13.933], [4.318, 8.69, 9.757], [0.344, 5.976, 6.117], [9.718, 9.804, 5.306], [3.38, 4.586, 9.702], [4.152, 6.838, 7.804], [7.251, 0.693, 5.19], [0.914, 2.308, 10.465], [0.529, 8.757, 7.424], [4.686, 1.453, 11.704], [0.458, 9.596, 8.796], [3.5, 6.407, 6.377], [7.496, 5.759, 10.63], [6.832, 5.11, 6.667], [0.654, 3.058, 7.849], [5.507, 4.121, 6.535], [7.005, 10.412, 9.619], [9.265, 8.466, 11.128], [7.872, 5.581, 9.054], [6.113, 8.684, 7.81], [2.919, 2.126, 8.704], [4.039, 3.236, 9.144], [1.137, 2.705, 12.053], [4.323, 5.068, 5.92], [10.468, 8.333, 12.17], [0.215, 8.095, 13.781], [1.61, 4.032, 14.947], [5.189, 3.599, 8.043], [1.289, 2.036, 8.913], [5.562, 2.706, 5.663], [5.928, 5.695, 10.946], [8.28, 10.356, 7.393], [8.351, 2.172, 12.79], [6.818, 10.139, 8.076], [4.544, 0.043, 5.274], [3.127, 9.381, 10.595], [1.317, 3.284, 16.331], [6.228, 0.832, 11.849], [9.748, 8.96, 9.667], [5.759, 1.071, 5.827], [3.595, 9.379, 7.424], [8.292, 7.178, 11.066], [4.776, 2.659, 10.568], [9.48, 6.137, 7.047], [2.801, 8.372, 11.781], [8.721, 3.647, 7.397], [3.735, 7.748, 5.415], [1.788, 9.43, 9.726], [0.486, 8.895, 5.79], [1.739, 7.576, 13.989], [-0.022, 3.857, 12.441], [1.92, 6.02, 6.595], [4.563, 8.34, 8.228], [0.84, 1.464, 13.057], [1.916, 9.595, 5.345], [8.181, 4.556, 11.489], [0.292, 7.362, 5.221], [6.937, 10.062, 11.155], [8.826, 3.699, 12.682], [8.717, 0.44, 5.922], [3.476, 9.358, 5.796], [0.119, 4.393, 5.638], [10.071, 3.192, 6.632], [3.069, 7.564, 13.116], [9.642, 1.796, 5.92], [0.574, 0.648, 8.42], [3.65, 0.326, 11.155], [9.944, 6.761, 14.206], [4.609, 1.932, 13.228], [8.234, 5.179, 7.534], [8.476, 9.846, 11.72], [5.866, 0.78, 7.423], [6.391, 5.45, 22.038], [8.074, 6.164, 18.581], [4.642, 6.563, 21.747], [1.078, 0.376, 15.793], [6.39, 4.077, 23.51], [4.362, 3.848, 19.484], [1.144, 2.786, 23.138], [4.388, 4.028, 15.166], [2.893, 4.077, 23.509], [6.565, 0.265, 19.922], [8.143, 8.036, 23.134], [4.355, 8.973, 15.995], [1.145, 9.291, 21.551], [1.468, 4.313, 17.603], [8.256, 4.387, 19.448], [9.758, 2.747, 19.553], [2.891, 5.45, 22.035], [2.892, 9.327, 23.51], [9.892, 0.203, 22.034], [9.892, 4.079, 23.51], [2.893, 1.636, 23.564], [6.393, 6.886, 23.563], [9.954, 6.703, 17.914], [1.144, 4.041, 21.554], [1.058, 3.674, 19.543], [10.112, 5.286, 19.789], [4.537, 10.159, 17.63], [4.203, 7.563, 18.712], [6.852, 5.235, 16.488], [8.141, 4.041, 21.555], [8.143, 2.786, 23.137], [6.49, 8.091, 19.38], [9.892, 1.638, 23.562], [2.892, 6.886, 23.56], [4.642, 1.315, 21.747], [9.892, 6.889, 23.562], [6.865, 2.605, 15.477], [2.758, 5.162, 19.856], [5.971, 9.915, 14.855], [8.141, 9.291, 21.55], [6.142, 8.765, 11.594], [9.81, 0.082, 19.93], [2.746, 10.02, 15.485], [2.884, 10.165, 19.804], [8.142, 6.566, 21.746], [4.617, 5.08, 17.904], [9.846, 8.062, 19.424], [6.123, 6.58, 18.037], [6.273, 8.035, 16.57], [4.917, 2.473, 18.199], [7.816, 9.431, 16.001], [6.392, 0.2, 22.037], [10.412, 2.41, 16.215], [8.186, -0.125, 17.768], [9.892, 9.329, 23.503], [1.144, 8.036, 23.134], [4.642, 9.288, 21.553], [1.144, 1.318, 21.747], [8.266, 1.211, 19.145], [0.939, 9.28, 19.296], [4.643, 4.039, 21.552], [6.393, 1.636, 23.563], [6.393, 9.327, 23.509], [4.643, 8.034, 23.136], [6.289, 4.914, 19.889], [8.142, 1.317, 21.746], [2.892, 0.2, 22.038], [6.256, 8.196, 13.476], [1.142, 6.566, 21.745], [4.86, 9.297, 19.407], [9.891, 5.451, 22.038], [4.643, 2.785, 23.136], [0.18, 5.019, 14.224], [3.586, 6.051, 12.917], [3.347, 1.221, 18.129], [4.59, 5.851, 14.771], [8.174, 8.898, 19.636], [6.73, 1.354, 14.061], [1.36, 7.544, 18.106], [3.73, 7.035, 16.149], [3.18, 2.999, 14.146], [0.888, -0.162, 17.617], [2.674, 2.541, 19.511], [6.339, 6.339, 13.993], [8.02, 8.319, 14.268], [8.574, 3.453, 16.141], [9.603, 5.178, 16.494], [8.383, 0.476, 14.828], [4.186, 4.794, 11.436], [8.714, 4.397, 14.167], [7.76, 2.967, 18.09], [0.073, 9.557, 14.49], [5.556, 3.611, 16.608], [2.375, 2.012, 16.396], [2.579, 3.401, 12.27], [8.113, 6.356, 15.174], [8.998, 7.859, 16.624], [2.921, 6.31, 17.865], [9.576, 0.563, 13.246]]}, "run_times": ["melt and quench of 2 cells with the learned potential PET-MAD, 64 runs (171 atoms): 2,186 to 6,576 s each on 4 vCPUs (AMD EPYC, Intel Xeon).", "r²SCAN relaxation, 127 runs (171 atoms): 106 to 808 s each on 16 vCPUs (AMD EPYC, Intel Xeon).", "HSE06 single point, 4 runs (171 atoms): 643 to 748 s each on 16 vCPUs (AMD EPYC)."]}